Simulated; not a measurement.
{"formula": "Sr4PtAu3", "space_group": "Pmm2", "property": "orbital make-up of the electronic states", "method": {"name": "r²SCAN, with Löwdin's projections of the states", "program": "our DFT code", "known_error": "In our tests on 61 crystals, our DFT code and VASP agreed within 0.05 eV on a centre and 1 point on a share nine times in ten, but another choice of orbitals often changes a share by 10 to 60% of itself, and typically moves a centre by 0.1 eV, or by 0.3 for an early metal's d and 0.7 for a metal's p."}, "notes": ["Our DFT code projects the states on free atoms' orbitals, made orthogonal by Löwdin's method, and our own script averages over energy, so counts and shares are approximate.", "A shell's centre is the mean energy of the middle 80% of its filled states, over all its element's atoms, and its marks are the means around their 10% and 90% points. Its count includes its share of the bonds, so a formally empty shell has one too.", "Energies are from the Fermi level, and states are counted down to −12 eV. A shell may have gaps between its marks, so its centre is a mean and needn't be a level. Weight in a distant band can pull a mark far out, and the centre too.", "Densities of states are of both spins, and are converged to about 5%, except beside narrow peaks and in dips. Those at the Fermi level are averaged over about 0.1 eV, so beside a steep edge they take in its tail.", "The empty d shell of Sr is projected on for the shares, and not for the counts.", "The d shell of Sr is wide enough to take in part of the neighbours' states, so its weight at the Fermi level can be too high.", "These states are calculated without spin–orbit coupling, which would split Au 5d and Pt 5d."], "caution": "Some of these results are doubtful; see the notes after them.", "values": {"filled_shells": {"Pt 5d": {"electrons_per_atom": 9.5, "centre_eV": -2.5, "lower_mark_eV": -3.7, "upper_mark_eV": -1.9}, "Au 5d": {"electrons_per_atom": 9.9, "centre_eV": -4.77, "lower_mark_eV": -5.5, "upper_mark_eV": -3.9}}, "states_at_the_fermi_level_per_eV_per_atom": 0.48, "mean_states_per_eV_per_atom_in_ranges_from_the_fermi_level": {"−1.5 to 0 eV": 0.25, "−0.3 to 0 eV": 0.41, "0 to 0.3 eV": 0.56, "0 to 1.5 eV": 0.72}, "shares_at_the_fermi_level_percent": {"Sr 4d": 54, "Pt 5d": 3, "Au 5d": 3, "the rest": 40}, "states_at_the_fermi_level_per_eV_per_atom_of_its_element": {"Sr 4d": 0.51, "Pt 5d": 0.12, "Au 5d": 0.038}}, "structure": {"cell": {"a": 4.301, "b": 4.658, "c": 11.45}, "sites": [["Sr", "1a", 0, 0, 0], ["Sr", "1b", 0, 0.5, 0.2898], ["Sr", "1c", 0.5, 0, 0.5184], ["Sr", "1d", 0.5, 0.5, 0.7862], ["Pt", "1a", 0, 0, 0.7241], ["Au", "1b", 0, 0.5, 0.575], ["Au", "1c", 0.5, 0, 0.2247], ["Au", "1d", 0.5, 0.5, 0.0727]], "relaxed_in": "r²SCAN", "starting_structure": "a calculated one from the Alexandria database"}, "ground_state": {"method": "r²SCAN", "program": "our DFT code", "energy_above_hull_meV_per_atom": 6, "magnetic_order": "none"}, "notes_on_the_results": {"notes": ["Within 1.5 eV of the Fermi level the density of states, per eV and atom and averaged over about 0.1 eV, is highest (0.98) at +1.00 eV. Within 1.5 eV of the Fermi level it is lowest (0.050) at −1.45 eV.", "The rest of the states lies in shells that aren't named, such as most elements' outer s, or in no orbital, as between the atoms. At the Fermi level it is so large that the named shells are a poor description. Most metals' empty p shells aren't projected on, so their neighbours' counts and shares take in part of that weight."]}, "run_times": {"this_property": ["Our DFT code, r²SCAN single point with density of states, 2 runs (8 atoms, 192 k-points, 1,260-point k-mesh for the density of states): 45 to 47 s each on 16 vCPUs (AMD EPYC).", "Of these, the runs added for the analysis of the shells (methods run: r²SCAN) used 13 vCPU-minutes.", "Of these, the runs added for the analysis of the Fermi level (methods run: r²SCAN) used 12 vCPU-minutes.", "A calculation may also rest on runs that weren't added for it."]}}